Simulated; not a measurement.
{"defect": "a dangling bond on Si, backed by three C", "passivant": "Cl", "place": "0.8 Å into the 4H-SiC from interface 1, the Si face, (0001), of 4H-SiC under SiO₂", "stack": "SiO₂ on the polar faces of 4H-SiC (model 2)", "series": ["one dangling bond's passivants (at H183, a dangling bond on Si, backed by three C) in a stack of SiO₂ on the polar faces of 4H-SiC (model 2), by the passivant"], "model": "The clean cell has 280 atoms and is 11.1 × 11.1 Å in the plane. It repeats 15 Å of 4H-SiC and 11 Å of amorphous SiO₂, with no vacuum. In the plane the 4H-SiC has r²SCAN's lattice constant (a = 3.078 Å). The film is one small, fully bonded network of about 2.3 g/cm³, which stands in for the glass. Interface 1 has 11 Si–O bonds to the film, with one C adatom on three Si. Interface 2 has six C–Si and three C–O bonds to the film. The cell is one of 48 networks that were annealed by switching bonds under a model of springs, with eight H atoms on chosen sorts of site. The learned potential PET-MAD relaxed the lowest, and r²SCAN chose among eight for a low energy, a clean gap, a small field in the channel and a usual density. The cell was aged until 47 anneals and pushes with PET-MAD proposed nothing that r²SCAN put 0.01 eV lower. r²SCAN then relaxed its atoms and its period. A real interface has many local structures, and this is only one. The disorder of so small a cell leaves a built-in field of about 0.6 V/nm in the film, in HSE06, which shifts its levels with depth.", "method": "Plane-wave PAW DFT in our DFT code, with waves that fade out about a cutoff of 510 eV and end at 561, the one k-point (¼, ¼, ¼) and 0.01 eV of Gaussian smearing. The meta-GGA r²SCAN and the screened hybrid HSE06 each relaxed all the atoms, at a fixed lattice. The learned potential PET-MAD, which knows no charge, relaxed 12 starts of the bare defect and 40 with the passivant, and proposed their forms. Rough neutral single points, and then the relaxed states' orbitals, suggested which charges could be stable with the Fermi level between about -1.6 and 4.7 eV on HSE06's scale below. No charge past ±4 was tried, nor past ±2 in a cell that differs from the clean one only by an O atom or an added H. r²SCAN relaxed the likeliest forms, and any that were built by rule, with the charge +1, 0 or −1 when bare and +2, +1 or 0 with the passivant. In each charge that the passivated one held, it also relaxed any new form among the lowest two that another learned potential found from those forms and 32 or more distortions. For the passivated defect that search had two rounds, whose starts and forms are counted together, repeats included. The second had more and other distortions, and handed up to twice as many forms to r²SCAN. HSE06 relaxed the lowest of them, and further starts. Each charge's lowest state was then solved again with a free spin and a search for lower electronic states. A charge counts only if it stays at the defect, and its periodic images are removed by this study's own solution of Komsa and Pasquarello's model for layered dielectrics. The single points are only of the charges that HSE06 holds. So small a cell can't show a shallow level. A layer's band edges are calculated apart, in the same functional on a k-mesh, and lined up by the potential at its inner atoms. They are the bulk material's, and lack a thin layer's confinement, though a monolayer's are those of the lone sheet. A crystal's have r²SCAN's shift from spin–orbit coupling, which nothing else has, and a glass's lie in the tails of its bands. No energy has vibrations or temperature.", "known_errors": "Against 10 measured activation energies of H₂'s reaction with dangling bonds and of the H's loss, with zero-point terms, HSE06 was 0.35 eV off on average (16% of their size). That missed our marks, but beat predicting no change between like cases. The others' mean misses were: HISS 0.36 eV (17%), r²SCAN 0.39 eV (18%). At the Si and Ge of a channel, its barriers counted from H₂ in the gas were on average 0.33 eV too low (21%), and its energies to free an H atom 0.48 eV too high (18%). Some of the measured barriers count from H₂ dissolved in the oxide, which could move that first error by 0.1 eV (6%) either way. Those are all in Si, SiGe, SiC or SiO₂, and no other material's, passivant's or step's energy was checked. r²SCAN's anharmonic X–H stretches were on average 2.6% from 12 measured ones, some of them on free surfaces. That failed our check, as it did no better between like cases than predicting no change. Against 10 measured levels of dangling bonds at Si and SiC under SiO₂, HSE06 was 0.58 eV off on average (28% of the gap). That failed our check, as it did no better between like cases than predicting no change. On Si its +1/0 levels were on average 0.31 eV too low (28%), and its 0/−1 levels 0.13 eV too high (12%). On SiC those of a C adatom over a second-layer C, which may not be the measured centre, were 2.01 eV too high (62%). On the hollow site, which was tried afterwards, its +1/0 level was 0.43 eV too low (13%), and its 0/−1 level 0.92 eV too high (28%). Against 46 measured levels of main-group defects in bulk crystals, placed in the middle of such stacks' channels, HSE06 gave a value for 43, and was 0.13 eV off on average (7% of the gap). That missed our marks, but beat predicting no change between like cases. Against 24 measured levels of transition metals placed likewise, HSE06 was 0.18 eV off on average (13% of the gap). That passed our check. Against 9 measured levels in insulators, which are less surely assigned, HSE06 gave a value for 7, and was 0.54 eV off on average (8% of the insulator's calculated gap), mostly too low. That missed our marks, but beat predicting no change between like cases. Against 36 measured valence offsets at insulators, HSE06 was 0.73 eV off on average (36% of their size), mostly too low. That missed our marks, but beat predicting no change between like cases. HSE06's isotropic hyperfine couplings were a median of 22% from 9 measured ones. That missed our marks, but beat predicting no change between like cases. This stack's HSE06 barrier for holes from 4H-SiC into amorphous SiO₂, at its (0001) face, is 0.59 eV (21%) under the median of 4 laboratories' measurements, which span 1.1 eV. This stack's HSE06 barrier for electrons from the valence edge of 4H-SiC into amorphous SiO₂, at its (0001) face, is 0.77 eV (13%) under one laboratory's measurement. A 4×4 k-mesh moved r²SCAN's formation energies of seven defects by up to 0.03 eV (about 1%) in a stack on Si that is 12 Å wide, and a Si vacancy's by 0.18 eV (about 5%) in one of 11 Å. The search for forms had one round unless the method says two, and it can miss a lower one, above all in a glass. After one round, a harder search put some charge over 0.1 eV lower in r²SCAN in 18 of 70 random defects, by 0.55 eV on average (19% of those formation energies) and up to 1.3. After two, a third round did so in 8 of 50 others, by 0.47 eV on average (23% of those formation energies) and up to 1.0. A state with fewer than two unpaired electrons had our DFT code's light search for lower electronic states, and its standard one lowered none of 180 such states. In 139 defects, VASP's r²SCAN levels on the same structures differed by 0.02 eV on average (0.8% of the first layer's HSE06 gap). In 73 cases drawn at random, a wider search from another seed found a passivated form over 0.1 eV lower in r²SCAN for 21, by up to 3.44 eV (74% of its binding energy). In 69 cases, VASP's r²SCAN binding energy on the same structures differed by 0.03 eV on average (0.5%).", "notes": ["The stack was built round an H atom at this site, so a larger passivant may have less room than one that was there as the insulator grew.", "In each charge the search preferred forms in which the passivant stays as a cap on that atom. One with other bonds can be lower.", "With the passivant: Other charges were tried only in r²SCAN, which gave none that HSE06 took up. This cell can't show a shallow level.", "With the passivant: The defect may have further levels in its own layer's wider gap, since a charge whose orbital lies in the bands of 4H-SiC can't be kept on it here."], "conventions": "Edges, levels and orbitals count from each functional's own valence edge of 4H-SiC, where that layer comes nearest to the bare defect. A built-in field makes that edge vary with depth, which moves any energy that changes the charge. A binding energy is what it takes to remove the passivant, and a reaction energy is negative where passivation gives energy off. An energy at an edge or at mid-gap has the Fermi level there in 4H-SiC, and each defect in its lowest held charge. Atoms keep their numbers in the clean stack, added ones follow those, and z runs across the layers. Each near atom is at its periodic image nearest the defect, so a bond may cross the cell's edge. An IAO charge is an atom's charge in our DFT code's intrinsic atomic orbitals.", "band_edges_eV": {"HSE06": {"4H-SiC": {"valence": 0.0, "conduction": 3.13}, "amorphous SiO₂": {"valence": -2.23, "conduction": 5.24}}, "HISS": {"4H-SiC": {"valence": 0.0, "conduction": 3.67}, "amorphous SiO₂": {"valence": -2.59, "conduction": 5.95}}, "TASK": {"4H-SiC": {"valence": 0.0, "conduction": 2.96}, "amorphous SiO₂": {"valence": -2.02, "conduction": 6.48}}, "r²SCAN": {"4H-SiC": {"valence": 0.0, "conduction": 2.6}, "amorphous SiO₂": {"valence": -1.82, "conduction": 4.54}}, "G₀W₀ from HSE06, in the bulk crystal, on HSE06's scale, with no like correction to the defect's levels": {"known_error": "G₀W₀'s edges aren't shown to be better than the hybrids'. It has no vertex terms or vibrations, its gap of Si is 1.41 eV, or 26% over the 1.12 measured at room temperature, and a start from r²SCAN made seven crystals' gaps 6 to 15% narrower.", "4H-SiC": {"valence": -0.68, "conduction": 3.01}}}, "binding_energy_eV": {"against a free Cl atom": {"with both in charge 0": {"HSE06": 2.62, "HISS": 2.68, "r²SCAN": 2.77}, "at the valence edge": {"HSE06": 0.85, "HISS": 0.61, "r²SCAN": 1.5}, "at mid-gap": {"HSE06": 2.41, "HISS": 2.45, "r²SCAN": 2.77}, "at the conduction edge": {"HSE06": 2.41, "HISS": 2.44, "r²SCAN": 2.68}}}, "reaction_energy_at_mid-gap_eV": {"exchanging atoms with Cl₂ molecules": {"HSE06": -1.11, "HISS": -1.24, "r²SCAN": -1.47}, "from HCl, giving off 1/2 H₂": {"HSE06": -0.13, "HISS": -0.22, "r²SCAN": -0.5}}, "effect on the gap of 4H-SiC": {"bare, it has a deep level in the gap; with the passivant, it is neutral across the gap": ["HSE06", "HISS", "r²SCAN"]}, "lowest_held_charges_as_the_Fermi_level_rises_through_that_gap": {"bare": {"HSE06": ["+1", "0", "−1"], "HISS": ["+1", "0", "−1"], "TASK": ["+1", "0", "−1"], "r²SCAN": ["+1", "0", "−1"]}, "passivated": {"HSE06": ["0"], "HISS": ["0"], "r²SCAN": ["0"]}}, "charge_transition_levels_eV": {"bare": {"+1/0": {"HSE06": 1.77, "HISS": 2.07, "TASK": 1.48, "r²SCAN": 1.27}, "0/−1": {"HSE06": 2.93, "HISS": 3.43, "TASK": 2.77, "r²SCAN": 2.52}}, "passivated": "No deep level was found."}, "agreement_of_the_functionals": {"spread_of_the_binding_energy_at_mid-gap": "0.36 eV, or 15% of HSE06's binding energy", "all_give_the_reaction_with_the_elements_one_sign": true, "all_give_one_effect_on_the_gap": true}, "bare_at_mid-gap_in_HSE06": [{"charge": "+1", "net_spin_moment_mu_B": 0, "atoms": [{"atom": "Si166", "bonds_angstrom": {"C157": 1.809, "C152": 1.811, "C151": 1.812}, "bond_angles_degrees": [118.0, 119.2, 120.4], "iao_charge": 1.21, "iao_charge_in_the_clean_stack": 0.91}], "largest_move_of_a_host_atom_angstrom": {"within 5 Å": 0.39, "beyond": 0.12}, "localised_orbitals": [{"eV": 2.61, "spin": "both", "filling": 0.0, "share_on_the_near_atoms": 0.69, "largest_shares": {"Si166": 0.36}}], "included_correction_for_periodic_images_eV": 0.1}], "passivated_in_HSE06": [{"charge": "0", "net_spin_moment_mu_B": 0, "atoms": [{"atom": "Cl281", "bonds_angstrom": {"Si166": 2.018}, "iao_charge": -0.21}, {"atom": "Si166", "bonds_angstrom": {"C151": 1.86, "C157": 1.866, "C152": 1.869, "Cl281": 2.018}, "bond_angles_degrees": [94.8, 109.0, 110.3, 110.7, 114.3, 116.5], "iao_charge": 1.07, "iao_charge_in_the_clean_stack": 0.91}], "new_bonds_angstrom": {"Si166–Cl281": 2.02}, "largest_move_of_a_host_atom_angstrom": {"within 5 Å": 0.48, "beyond": 0.34}, "included_correction_for_periodic_images_eV": 0.0, "near_atoms_angstrom": {"Si166": [0.1, -0.14, -0.99], "Cl281": [-0.1, 0.14, 0.99], "C151": [-1.23, 1.09, -1.45], "C152": [1.84, 0.3, -1.5], "C157": [-0.3, -1.9, -1.45], "O234": [2.28, 1.84, 0.8], "Si174": [-2.91, 0.46, -0.78], "O256": [-2.95, 0.06, 0.85], "Si169": [2.26, 2.0, -0.82], "O239": [1.9, -0.32, 2.61], "Si171": [1.07, -3.03, -0.75], "O255": [-0.78, 3.12, 0.82], "Si201": [-2.61, -1.31, 1.73], "O252": [-1.42, -1.28, 2.82], "Si208": [2.26, 1.27, 2.31], "Si136": [-1.2, 1.07, -3.35], "Si137": [1.83, 0.31, -3.38], "Si142": [-0.31, -1.92, -3.36], "C121": [0.1, -0.17, -3.97]}}], "charges_tried_and_not_held_with_the_passivant": {"r²SCAN": {"+2": "a hole lay in the stack's own filled states, wholly or in part", "+1": "a hole lay in the stack's own filled states, wholly or in part"}}, "run_times": ["r²SCAN relaxation in our DFT code, 4 runs (279 to 280 atoms): 42 to 135 s each on 16 vCPUs (AMD EPYC).", "search of the defect's forms with the learned potential PET-MAD, 3 runs (279 to 280 atoms): 252 to 394 s each on 16 vCPUs (AMD EPYC).", "r²SCAN single point with a search for lower states in our DFT code, 4 runs (279 to 280 atoms): 83 to 124 s each on 16 vCPUs (AMD EPYC).", "r²SCAN rough single points on the proposed forms in our DFT code, 2 runs (279 to 280 atoms): 41 to 48 s each on 16 vCPUs (AMD EPYC).", "HSE06 relaxation in our DFT code (280 atoms): 280 s on 16 vCPUs (AMD EPYC).", "HSE06 single point with a search for lower states in our DFT code, 3 runs (279 to 280 atoms): 30 to 37 s each on one H200.", "HSE06 relaxation in our DFT code, 3 runs (279 atoms): 13 to 18 s each on one H200.", "HSE06 single point with a search for lower states in our DFT code, 2 runs (279 to 280 atoms): 31 to 35 s each on one H100.", "HISS single point with a search for lower states in our DFT code, 3 runs (279 to 280 atoms): 46 to 49 s each on one H100.", "HISS single point with a search for lower states in our DFT code, 2 runs (279 to 280 atoms): 49 to 70 s each on one H200.", "TASK single point with a search for lower states in our DFT code, 4 runs (279 to 280 atoms): 91 to 141 s each on 16 vCPUs (AMD EPYC).", "r²SCAN relaxation in our DFT code, 4 runs (280 atoms): 10 to 18 s each on one H100.", "relaxations with a learned potential, and not DFT, 2 runs (280 atoms): 5 to 13 s each on one shared H100.", "r²SCAN single point with a search for lower states in our DFT code (280 atoms): 11 s on one H100.", "HSE06 relaxation in our DFT code (280 atoms): 15 s on one H100."]}